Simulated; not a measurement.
{"formula": "Cu2MnCl4", "space_group": "Cmmm", "property": "relaxed structure and formation energy", "method": {"name": "r²SCAN+U (U = 1.7 eV on Mn)", "program": "dft", "known_error": "On oxides and halides with a U in our tests, it missed measured formation enthalpies by 0.03 eV per atom and volumes by 1% on average. Its competing phases and elements may have used any of our builds. Put on one zero, their energies agreed within 0.13 meV per atom in nine of ten, but about one magnetic run in fifty ended in another state."}, "notes": ["A learned potential took the relaxation's first steps, and DFT finished it. No distortion of lower symmetry was looked for, except any that an order of spins or orbitals brings, so the crystal may be unstable against one.", "The hull is built from a list of measured and predicted phases of these elements, in the same method. Most of those were relaxed by a learned potential and then loosely by DFT, which in a few left the potential's cell as it was.", "The energies of the metals with a U, and of O₂, F₂ and Cl₂, each have a shift that is fitted to measured formation enthalpies.", "A label such as Cl1 counts that element's sites, in the structure's order.", "The formation energy is relative to fcc Cu, Mn's fitted energy and Cl₂'s fitted energy.", "r²SCAN binds monovalent Cu in halides too weakly against divalent Cu and the metal, by 0.3 to 0.5 eV for each Cu atom in our tests against measurement. So it makes the real CuCl, CuBr and CuI unstable, and halides with less Cu too stable.", "Its gap is called direct or indirect in the zone of the magnetic cell, which is twice as large as the crystal's primitive cell and folds its bands.", "In our tests on five chlorides and bromides, the gap in r²SCAN with a U was up to 1.5 eV too narrow.", "r²SCAN+U can choose the wrong magnetic order, or give one to a crystal that really has none."], "caution": "Some of these results are doubtful; see the notes after them.", "structure": {"cell": {"a": 7.096, "b": 10.43, "c": 3.873}, "sites": [["Cu", "4i", 0, 0.1531, 0], ["Mn", "2c", 0.5, 0, 0.5], ["Cl", "4g", 0.2532, 0, 0], ["Cl", "4j", 0, 0.2628, 0.5]], "relaxed_in": "r²SCAN+U (U = 1.7 eV on Mn)", "before_relaxation": {"source": "a calculated one from the Materials Project", "space_group": "Amm2", "cell": {"a": 3.847, "b": 10.511, "c": 7.556}, "sites": [["Cu", "4d", 0, 0.1712, 0], ["Mn", "2b", 0.5, 0, 0.445], ["Cl", "2a", 0, 0, 0.1825], ["Cl", "2a", 0, 0, 0.6495], ["Cl", "4e", 0.5, 0.2376, 0.411]]}}, "values": {"formation_energy_eV_per_atom": -0.991, "energy_above_hull_meV_per_atom": 51, "band_gap_eV": 1.95, "gap_is_direct": true, "least_direct_gap_eV": 1.95, "density_g_per_cm3": 3.75, "volume_Å3_per_atom": 20.47, "magnetic_order": "antiferromagnetic", "kind_of_order_is_decided_in_this_method": true, "net_moment_μB_per_formula_unit": 0.0, "dimensions_of_bonding": 3, "is_polar": false, "nearest_neighbours_Å": {"Cu–Cl": 2.25, "Mn–Cl": 2.47}, "neighbours": {"Cu": "4 Cl (2 at 2.25 and 2 at 2.40 Å) [CuCl₄ tetrahedron, angles 97 to 119°]", "Mn": "6 Cl (2 at 2.47 and 4 at 2.61 Å) [MnCl₆ octahedron, angles 84 to 96°]", "Cl1": "2 Cu at 2.40 Å and 2 Mn at 2.61 Å", "Cl2": "2 Cu at 2.25 Å (119° apart) and 1 Mn at 2.47 Å"}, "shortest_distances_of_other_pairs_Å": {"Cu–Cu": 3.19, "Mn–Mn": 3.87}, "lowest_mixture_of_other_formulas": [{"formula": "Cu3Cl4", "space_group": "I-42m", "share_of_atoms": 0.5, "formation_energy_eV_per_atom": -0.68, "structure_is_from": "OQMD"}, {"formula": "MnCl2", "space_group": "R-3m", "share_of_atoms": 0.429, "formation_energy_eV_per_atom": -1.637, "structure_is_from": "the Materials Project"}, {"formula": "Cu", "share_of_atoms": 0.071}], "energy_above_that_mixture_meV_per_atom": 51}, "notes_on_the_results": {"notes": ["The crystal's relaxation moved far from the starting structure.", "The crystal's relaxation began in space group Amm2 with 7 atoms in the primitive cell, and ended within 0.03 Å of the higher symmetry of space group Cmmm.", "Through its 4 Cl, Cu shares an edge with 1 Cu, and corners with 2 Cu (Cu–Cl–Cu 119°) and 6 Mn. Through its 6 Cl, Mn shares edges with 2 Mn, and corners with 12 Cu.", "Another structure of this formula, one from Alexandria in space group I-42m, lies 10 meV per atom above the crystal.", "Occupations of the d shells' natural orbitals, out of 1 for each spin, with U = 1.7 eV on Mn: Mn, majority 1.00 × 4, 0.99 and minority 0.10, 0.08, 0.03 × 2, 0.02."]}, "run_times": {"relaxation_and_ground_state": ["r²SCAN+U single point, 9 runs (spin-polarised): from 5 s (7 atoms, 54 k-points) to 88 s (14 atoms, 30 k-points, light settings) on 4 vCPUs, summing to 7.3 min.", "r²SCAN+U single point (14 atoms, 24 k-points, spin-polarised, light settings): 6 s on 16 vCPUs (Intel Xeon).", "r²SCAN+U relaxation, 3 runs (spin-polarised): from 4 s (14 atoms, 144 k-points, 2 steps) to 5 s (7 atoms, 54 k-points, 10 steps) on one H100 GPU, summing to 13 s.", "r²SCAN+U relaxation, 2 runs (7 atoms, 288 k-points, spin-polarised, 2 steps): 10 to 11 s each on 16 vCPUs (Intel Xeon).", "r²SCAN+U relaxation (14 atoms, 36 k-points, spin-polarised, 9 steps): 33 s on 4 vCPUs (AMD EPYC 9R45).", "r²SCAN+U single point with band energies (14 atoms, 144 k-points, bands at 72 k-points, spin-polarised): 30 s on 16 vCPUs (Intel Xeon).", "r²SCAN+U single point with band energies, 2 runs (14 atoms, 144 k-points, spin-polarised): 32 s (bands at 6 k-points) and 77 s (bands at 13 k-points) on 4 vCPUs (Intel Xeon).", "r²SCAN+U single point with band energies (14 atoms, 144 k-points, bands at 6 k-points, spin-polarised): 3 s on one H100 GPU.", "Together these used 54 vCPU-minutes and 17 s of an H100."]}}